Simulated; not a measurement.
{"film": "hydrogenated amorphous silicon carbonitride (SiCN:H) with 39% H", "gas": "NH₃", "method": "Plane-wave PAW DFT in VASP 6.6.1, at Γ, in fixed periodic cells with one neutral molecule or atom of the gas. The learned potential PET-MAD-S 1.6, with D3, proposed the sites and paths, and chose the optimiser's steps. Any structure here was then relaxed on r²SCAN+rVV10's own forces, with a cutoff of 400 eV and VASP's standard PAW datasets for most non-metals. Those settings also gave the vibrations, and leave multiple bonds such as N₂'s about 1% too long. Energies are single points at those structures, with more accurate datasets and a cutoff of 600 eV, in r²SCAN+rVV10, rev-vdW-DF2, PBE0-D3(BJ) and r²SCAN. The last lacks long-range dispersion, and any of them may prefer another site or path than the first's. Spin is assumed to be absent. Energies have no zero-point or thermal term, unless they say so.", "cells": "The film is modelled by 5 periodic cells, with no surface, which were chosen from 12 for a low energy and a wide gap. Each was built from chosen groups, with no dangling bond, by Wooten, Winer and Weaire's bond switching on our own rough springs, at a chosen 1.9 g/cm³, so its chemistry is assumed, and a deposited film has more defects. The learned potential PET-MAD-S 1.6 then relaxed each, with or without a brief anneal, and kept whichever of 50 or more local disturbances lowered it, and r²SCAN+rVV10 relaxed it to zero stress. This case tried 5 of them, with their atoms relaxed again in VASP.", "check_against_measurements": "This case has no verdict of its own. r²SCAN+rVV10's medians, with zero-point energy, were compared with measurements by marks that were set beforehand. Plain, melt-quenched amorphous SiO₂ passes, against silica glass. For He, Ne, H₂, O₂, Ar and N₂ the barriers to diffusion are off by 0.11 eV (14%) on average, and the permeabilities, at 200 to 1,000 °C, by a factor of 5. With Kr too, the permeabilities' activation energies are off by 0.16 eV (19%). Ar's barriers are too high, and O₂'s and N₂'s too low. SiO₂ of ordinary density that was built by bond switching is too open: its permeabilities are about 30 times too high, and their activation energies just miss their mark of 25%. A looser set of four barriers to diffusion, whose real films may differ from these cells, is off by 44%, and misses its mark of 35%. He's in amorphous ZrSiO₄ is within 1%, and water's is too low by under 10% in SiO₂ and by about a quarter in porous SiCOH, but H₂'s in hydrogenated carbon is six times too high. Against membranes that probably have pores or defects, with no mark, the activation energies of He and H₂ in SiC:H are six to eight times too high, and in the most methylated SiCOH, He's is about 20% too high and CO₂'s a third of the measured one. So a deposited film may pass a gas far more easily than these cells do.", "known_errors": "These are of the barrier to permeation in r²SCAN+rVV10, with percentages of the values' mean size. A case's cells scatter by 0.42 eV (37%) on average, as a standard deviation, so a median of five is itself rough. In cells of 22 films, nearly all of light elements, eight k-points or single points in a second code (our DFT code) each moved it by under 0.01 eV (under 1%) on average. Relaxing at the final settings moved it by 0.02 eV (1%), mostly through one cell that fell by a fifth. In the learned potential, eight copies of the cell with one molecule lowered it by 0.04 eV (3%) on average, and by up to 0.12 eV, in the 20 that converged. A harder search from another seed gave the same value, to 0.03 eV, in 24 of 28 cells, a lower one in two, a higher one in one, and no path in one. ", "film_alone": {"atoms_in_a_cell": {"Si": 36, "N": 22, "C": 28, "H": 54}, "density_g_per_cm3": 1.9, "median_gap_at_Γ_eV": {"r²SCAN+rVV10": 3.89, "rev-vdW-DF2": 3.31, "PBE0-D3(BJ)": 5.46, "r²SCAN": 3.99}}, "definitions": "A cell's path is the lowest that was found on which the gas can go on without end, in any one direction, through the periodic film. A window is a narrow place between two voids, and a top is a maximum of the energy along a path. The barrier to permeation is the highest top's energy minus the free gas's, and is negative where the whole path lies below that. The barrier to diffusion is that top's energy minus the cell's lowest site's, for a gas that has come to equilibrium among the sites. The gas has to stay whole, with no new covalent bond, though it may bind to a metal's ion, and H₂O, NH₃, HF and H₂ to any cation. Nothing here includes pinholes, cracks, grain boundaries, pores wider than a cell or transport after a reaction, any of which can carry far more in a real film. The potential searched the windows, dropping any hop in which the gas reacts, and it alone shows that a path joins up. DFT converged those of its tops that could be the highest, and their rivals, and then relaxed to both sides of the highest. A ring is a loop of the film's bonds at that top. The gas is followed in straight lines from the top to the minima on both sides, and may cross the smallest ring well before or after the top, which counts only if that ring is still whole. A larger ring is also named if one was found around the gas at the top. A top's lowest vibration is taken for the one along the path, and is left out. The gas's vibrations are harmonic, with the film held. One whose force constant is negative or under 0.05 eV/Å² is listed as soft, and is raised to that wherever it's used. The film's strain energy is that of its atoms as they stand, with the gas taken away, minus the relaxed film's. Two of the film's atoms count as bonded up to 0.33 Å beyond their covalent radii's sum, but not a metal to a metal, Si or Ge, nor two cations that only share an edge. A bond is listed as broken or made only if their distance also changes by more than 0.5 Å.", "cells_with_a_value": 5, "doubts": ["Some of these results are doubtful; see the notes after them."], "median_barrier_to_permeation_eV": {"r²SCAN+rVV10": 0.21, "rev-vdW-DF2": 0.3, "PBE0-D3(BJ)": 0.17, "r²SCAN": 0.45}, "methods_with_dispersion_agree_on_that": {"on_the_sign": true, "spread_eV": 0.13, "as_a_percent_of_r²SCAN+rVV10's": 62}, "median_barrier_to_diffusion_eV": {"r²SCAN+rVV10": 0.9, "rev-vdW-DF2": 0.98, "PBE0-D3(BJ)": 0.86, "r²SCAN": 0.88}, "r²SCAN+rVV10's_medians_with_the_gas's_zero-point_energy_eV": {"permeation": 0.3, "diffusion": 0.92}, "rough_permeability": {"about": "By transition-state theory at each cell's highest top alone: (kT/h) × (q_top/q_gas) × exp(−E/kT) × L²/(3V) ÷ RT. E is the barrier to permeation with no zero-point energy, L the path's repeat and V the cell's volume. q_top is the partition function of the gas's vibrations there, less the lowest, and q_gas the free ideal gas's in a unit volume, both from the bottoms of their wells. Every method takes r²SCAN+rVV10's vibrations. For a dilute gas, the flux through a film is this times the difference in pressure, divided by the thickness. It leaves out other paths and tops, tunnelling, the film's own motion and any change in the film on heating. It's therefore uncertain by a power of ten at best, and by many where the barrier is high, the film is cold or the cells differ. At 25 °C the median cell's lowest site would be half full at about 1e4 Pa, above which the gas isn't dilute and this may not hold.", "median_log10_of_mol_per_m_s_Pa": {"25 °C": {"r²SCAN+rVV10": -20.1, "rev-vdW-DF2": -21.8, "PBE0-D3(BJ)": -19.4, "r²SCAN": -24.2}, "200 °C": {"r²SCAN+rVV10": -18.3, "rev-vdW-DF2": -19.4, "PBE0-D3(BJ)": -17.9, "r²SCAN": -20.9}, "400 °C": {"r²SCAN+rVV10": -17.4, "rev-vdW-DF2": -18.1, "PBE0-D3(BJ)": -17.1, "r²SCAN": -19.1}}, "r²SCAN+rVV10's_in_each_cell": {"25 °C": [-15.1, -22.7, -20.1, -18.5, -37.4], "200 °C": [-14.9, -19.9, -18.3, -17.4, -29.5], "400 °C": [-14.6, -18.3, -17.4, -16.8, -25.4]}}, "by_cell": {"cell 1": {"search": "The potential tried 71 windows and relaxed 18 hops among 62 sites, in 16,357 force calls. The path repeats after 11.6 Å. DFT was run at 1 of its 4 tops, and at 1 of rival paths.", "highest_top": {"energy_above_the_free_gas_eV": {"r²SCAN+rVV10": -0.02, "rev-vdW-DF2": 0.03, "PBE0-D3(BJ)": -0.01, "r²SCAN": 0.19}, "r²SCAN+rVV10": {"zero-point_energy_above_the_free_gas's_eV": 0.06, "gas's_wavenumbers_per_cm": [110, 140, 190, 210, 320, 1070, 1630, 1630, 3440, 3550, 3590], "gas's_bonds_Å": [1.016, 1.02, 1.02], "nearest_contacts_Å": "H···H 1.97, H···H 2.24, H···H 2.37, H···H 2.39, H···H 2.43, N···H 2.45", "gas's_Bader_charge": 0.01, "from_its_centre_to_the_untouched_film's_nearest_atom_Å": 1.84, "film's_largest_move_Å": "H 1.13", "film's_strain_energy_eV": 0.21, "film's_bonds_changed": "none", "gas's_atoms_from_its_centre_Å": "N -0.05 0.05 0.02; H 0.72 0.03 0.68; H -0.43 -0.90 -0.02; H 0.37 0.22 -0.90", "film's_atoms_within_4_Å_of_that_centre": "H -1.93 1.56 0.45; H -1.80 -0.15 -1.84; H 2.03 -1.43 0.92; H 0.64 -2.12 1.82; H 2.35 1.67 -0.22; H 1.08 2.67 0.52; H 2.16 1.70 1.54; H -0.48 2.12 -2.31; C 1.64 -2.33 1.41; H -1.94 -2.48 -0.49; C 2.11 2.31 0.64; C -2.67 1.92 -0.28; Si -3.10 0.43 -1.40; H 0.14 -3.25 -1.27; H 3.35 -1.25 -0.81; H -3.17 -0.99 1.99"}}, "barrier_to_diffusion_eV": {"r²SCAN+rVV10": 0.43, "rev-vdW-DF2": 0.48, "PBE0-D3(BJ)": 0.44, "r²SCAN": 0.45}, "the_step_across_that_top_in_r²SCAN+rVV10": {"gas's_move_Å": 5.5, "film's_largest_move_Å": 0.2, "smallest_ring_found_that_the_gas_passes_through": "Si₁₂C₆N₆", "top_above_the_minima_on_its_two_sides,_at_the_relaxations'_settings_eV": [0.34, 0.43]}}, "cell 2": {"search": "The potential tried 71 windows and relaxed 23 hops among 44 sites, in 24,435 force calls. The path repeats after 11.3 Å. DFT was run at 1 of its 3 tops, and at 2 of rival paths.", "highest_top": {"energy_above_the_free_gas_eV": {"r²SCAN+rVV10": 0.37, "rev-vdW-DF2": 0.5, "PBE0-D3(BJ)": 0.36, "r²SCAN": 0.58}, "r²SCAN+rVV10": {"it_is": "a converged saddle", "zero-point_energy_above_the_free_gas's_eV": 0.08, "gas's_wavenumbers_per_cm": [160, 210, 220, 290, 400, 1120, 1640, 1650, 3440, 3550, 3580], "gas's_bonds_Å": [1.016, 1.017, 1.021], "nearest_contacts_Å": "H···H 2.01, H···H 2.13, H···H 2.16, N···H 2.17, H···H 2.22, H···H 2.28", "gas's_Bader_charge": 0.02, "from_its_centre_to_the_untouched_film's_nearest_atom_Å": 1.84, "film's_largest_move_Å": "H 1.05", "film's_strain_energy_eV": 0.32, "film's_bonds_changed": "none", "gas's_atoms_from_its_centre_Å": "N -0.01 -0.05 0.05; H 0.93 0.35 0.06; H -0.13 -0.46 -0.87; H -0.64 0.76 0.08", "film's_atoms_within_4_Å_of_that_centre": "H 0.16 -1.27 1.83; H -1.59 -1.69 0.39; H 0.95 1.88 -1.24; H 0.14 1.91 1.73; H 0.65 0.66 -2.51; H 1.41 0.79 2.18; H -0.44 -2.68 -0.44; C 0.67 1.73 -2.27; C -1.52 -2.54 -0.30; C 1.19 1.85 2.02; H 1.78 2.21 1.18; H -2.03 1.73 -1.87; C -0.02 -1.76 2.80; H -1.32 -1.30 -2.74; Si -2.32 -2.02 -1.87; H -1.07 -1.56 3.07; H 1.97 -3.21 0.26; Si -1.02 2.40 -2.74; H -3.36 -1.02 -1.50; H 0.60 -1.27 3.56; H 2.79 -1.19 2.37; H 0.38 3.84 0.22; H 1.44 2.16 -2.92"}}, "barrier_to_diffusion_eV": {"r²SCAN+rVV10": 0.9, "rev-vdW-DF2": 0.98, "PBE0-D3(BJ)": 0.86, "r²SCAN": 0.88}, "the_step_across_that_top_in_r²SCAN+rVV10": {"gas's_move_Å": 5.8, "film's_largest_move_Å": 0.2, "smallest_ring_found_that_the_gas_passes_through": "Si₁₃C₁₀N₃", "top_above_the_minima_on_its_two_sides,_at_the_relaxations'_settings_eV": [0.79, 0.81]}}, "cell 3": {"search": "The potential tried 72 windows and relaxed 54 hops among 54 sites, in 41,863 force calls. The path repeats after 11.1 Å. DFT was run at 1 of its 9 tops, and at 7 of rival paths.", "highest_top": {"energy_above_the_free_gas_eV": {"r²SCAN+rVV10": 0.21, "rev-vdW-DF2": 0.3, "PBE0-D3(BJ)": 0.17, "r²SCAN": 0.45}, "r²SCAN+rVV10": {"it_is": "a converged saddle", "zero-point_energy_above_the_free_gas's_eV": 0.09, "gas's_wavenumbers_per_cm": [210, 220, 250, 350, 430, 1100, 1630, 1650, 3420, 3540, 3580], "gas's_bonds_Å": [1.016, 1.019, 1.022], "nearest_contacts_Å": "N···H 2.02, H···H 2.06, H···H 2.06, H···H 2.13, H···H 2.16, H···C 2.31", "gas's_Bader_charge": 0.0, "from_its_centre_to_the_untouched_film's_nearest_atom_Å": 1.9, "film's_largest_move_Å": "H 0.51", "film's_strain_energy_eV": 0.23, "film's_bonds_changed": "none", "gas's_atoms_from_its_centre_Å": "N -0.07 0.01 -0.01; H 0.43 0.90 0.09; H 0.16 -0.54 0.82; H 0.36 -0.47 -0.80", "film's_atoms_within_4_Å_of_that_centre": "H -1.74 0.39 1.06; H -0.17 1.32 -1.84; H 2.24 -0.40 1.23; H -0.54 -2.48 0.76; H 2.68 -0.69 -0.44; C 2.75 -1.11 0.57; C -2.58 0.20 1.74; C 0.24 -2.75 1.47; H 0.17 -2.08 2.34; Si -1.28 2.28 -1.95; H -2.87 0.62 -1.63; H -2.68 -0.89 1.85; H -2.09 -2.38 -1.23; N -1.35 3.17 -0.35; Si 1.94 -2.81 0.70; H -1.38 -0.41 -3.22; N 1.56 3.24 0.59; H 2.64 1.66 -2.10; H 0.27 1.99 3.20; H -0.68 -3.13 -2.02; N -2.75 1.43 -2.23; Si 0.21 3.90 -0.31; H 0.63 3.54 -1.66"}}, "barrier_to_diffusion_eV": {"r²SCAN+rVV10": 0.82, "rev-vdW-DF2": 0.85, "PBE0-D3(BJ)": 0.77, "r²SCAN": 0.83}, "the_step_across_that_top_in_r²SCAN+rVV10": {"gas's_move_Å": 4.6, "film's_largest_move_Å": 2.1, "smallest_ring_found_that_the_gas_passes_through": "Si₁₂C₈N₄", "top_above_the_minima_on_its_two_sides,_at_the_relaxations'_settings_eV": [0.34, 0.37]}}, "cell 4": {"search": "The potential tried 73 windows and relaxed 62 hops among 62 sites, in 42,367 force calls. The path repeats after 11.6 Å. DFT was run at 1 of its 7 tops, and at 4 of rival paths.", "highest_top": {"energy_above_the_free_gas_eV": {"r²SCAN+rVV10": 0.09, "rev-vdW-DF2": 0.25, "PBE0-D3(BJ)": 0.07, "r²SCAN": 0.33}, "r²SCAN+rVV10": {"it_is": "a converged saddle", "zero-point_energy_above_the_free_gas's_eV": 0.1, "gas's_wavenumbers_per_cm": [230, 270, 290, 420, 480, 1040, 1630, 1640, 3390, 3560, 3600], "gas's_bonds_Å": [1.014, 1.016, 1.023], "nearest_contacts_Å": "H···H 1.65, H···H 1.78, H···H 2.11, H···H 2.11, H···H 2.19, H···N 2.24", "gas's_Bader_charge": -0.01, "from_its_centre_to_the_untouched_film's_nearest_atom_Å": 1.88, "film's_largest_move_Å": "H 1.08", "film's_strain_energy_eV": 0.17, "film's_bonds_changed": "none", "gas's_atoms_from_its_centre_Å": "N -0.03 -0.06 -0.01; H 0.79 -0.17 0.58; H 0.31 0.27 -0.90; H -0.62 0.67 0.41", "film's_atoms_within_4_Å_of_that_centre": "H -0.69 -1.26 1.62; H -1.78 0.17 -1.29; H 2.24 -0.25 -0.19; H 1.36 0.15 2.23; H -1.95 -1.71 -0.57; N -1.39 -1.01 2.32; H 1.35 2.12 -1.44; C -2.19 1.12 -1.64; H 0.69 -2.71 -1.23; N -2.68 1.14 1.15; Si -2.82 -0.60 1.49; Si -1.07 2.60 -1.75; C -2.93 -1.64 -0.10; C 0.70 2.36 -2.29; H 0.82 1.57 -3.05; H 0.65 -3.12 1.57; H -0.33 3.54 0.33; C 2.15 -0.25 2.87; Si 3.65 -0.59 -0.33; N 1.65 -2.92 1.68; N -1.10 3.60 -0.33; Si -3.42 1.62 -0.36; C 1.13 -3.69 -1.02"}}, "barrier_to_diffusion_eV": {"r²SCAN+rVV10": 1.38, "rev-vdW-DF2": 1.28, "PBE0-D3(BJ)": 1.5, "r²SCAN": 1.4}, "the_step_across_that_top_in_r²SCAN+rVV10": {"gas's_move_Å": 2.4, "film's_largest_move_Å": 1.1, "smallest_ring_found_that_the_gas_passes_through": "Si₁₃C₈N₅", "top_above_the_minima_on_its_two_sides,_at_the_relaxations'_settings_eV": [0.22, 0.1]}}, "cell 5": {"search": "The potential tried 72 windows and relaxed 51 hops among 56 sites, in 39,297 force calls. The path repeats after 11.5 Å. DFT was run at 1 of its 5 tops, and at 3 of rival paths.", "highest_top": {"energy_above_the_free_gas_eV": {"r²SCAN+rVV10": 1.17, "rev-vdW-DF2": 1.29, "PBE0-D3(BJ)": 1.11, "r²SCAN": 1.4}, "r²SCAN+rVV10": {"it_is": "a converged saddle", "zero-point_energy_above_the_free_gas's_eV": 0.13, "gas's_wavenumbers_per_cm": [280, 340, 350, 420, 640, 1090, 1630, 1670, 3460, 3580, 3610], "gas's_bonds_Å": [1.012, 1.015, 1.018], "nearest_contacts_Å": "H···H 1.83, H···H 1.94, H···H 2.01, H···H 2.06, N···H 2.09, H···H 2.13", "gas's_Bader_charge": 0.0, "from_its_centre_to_the_untouched_film's_nearest_atom_Å": 1.38, "film's_largest_move_Å": "H 1.14", "film's_strain_energy_eV": 0.75, "film's_bonds_changed": "none", "gas's_atoms_from_its_centre_Å": "N -0.06 -0.01 0.03; H 0.11 -0.72 -0.67; H 0.00 0.89 -0.44; H 0.71 -0.03 0.69", "film's_atoms_within_4_Å_of_that_centre": "H -0.80 1.15 1.60; H -0.11 -1.67 1.31; H 1.17 0.02 -1.97; H 0.63 2.04 1.08; H -0.49 0.49 -2.41; H -1.96 -1.34 -1.14; C -0.30 2.12 1.65; C 0.30 -2.62 0.97; C 0.52 0.32 -2.78; N -1.45 -2.06 -1.63; H -0.32 2.64 -1.62; Si -0.41 -3.15 -0.71; H 0.92 1.28 -3.13; H 2.67 -1.45 1.85; H -2.44 0.95 2.42; Si -1.30 3.35 0.70; C -0.97 3.37 -1.13; H 2.93 -2.07 -0.83; Si 2.14 -2.75 1.33; H -0.13 -3.33 1.69; H 1.16 -0.93 3.45; H -3.32 1.90 0.54; H -0.45 0.17 3.91; H -3.45 0.84 -1.74"}}, "barrier_to_diffusion_eV": {"r²SCAN+rVV10": 1.75, "rev-vdW-DF2": 1.82, "PBE0-D3(BJ)": 1.72, "r²SCAN": 1.76}, "the_step_across_that_top_in_r²SCAN+rVV10": {"gas's_move_Å": 7.2, "film's_largest_move_Å": 0.4, "smallest_ring_found_that_the_gas_passes_through": "Si₁₂C₅N₇", "top_above_the_minima_on_its_two_sides,_at_the_relaxations'_settings_eV": [1.64, 1.71]}}}, "notes_on_the_results": {"doubts": ["The search in cell 4 stopped at its limit, so a lower path is more likely to have been missed there.", "The search in cell 5 stopped at its limit, so a lower path is more likely to have been missed there."]}, "run_times": ["r²SCAN+rVV10 relaxation and vibrations of the free gas, in VASP (4 atoms): 650 s on 16 vCPUs (Intel Xeon).", "single points in r²SCAN+rVV10, then rev-vdW-DF2, then r²SCAN, then PBE0-D3(BJ), in VASP, 16 runs (4 to 144 atoms): 165 to 1,978 s each on 16 vCPUs (AMD EPYC, Intel Xeon).", "r²SCAN+rVV10 relaxation of the film alone, in VASP, 9 runs (140 atoms): 214 to 540 s each on 16 vCPUs (AMD EPYC, Intel Xeon).", "the search for sites and paths with the learned potential PET-MAD-S 1.6, 5 runs (144 atoms): 2,971 to 10,867 s each on 16 vCPUs (AMD EPYC).", "r²SCAN+rVV10 relaxation of the gas at a site, in VASP, 17 runs (144 atoms): 163 to 504 s each on 16 vCPUs (AMD EPYC, Intel Xeon).", "r²SCAN+rVV10 search for the saddle at a top, in VASP, 22 runs (144 atoms): 305 to 1,939 s each on 16 vCPUs (AMD EPYC, Intel Xeon).", "r²SCAN+rVV10 relaxations from both sides of the highest top, in VASP, 5 runs (144 atoms): 853 to 1,725 s each on 16 vCPUs (AMD EPYC, Intel Xeon).", "single points in r²SCAN+rVV10, in VASP, 10 runs (140 atoms): 206 to 472 s each on 16 vCPUs (AMD EPYC, Intel Xeon).", "r²SCAN+rVV10 vibrations of the gas in the held film, in VASP, 10 runs (144 atoms): 898 to 1,512 s each on 16 vCPUs (AMD EPYC, Intel Xeon)."]}